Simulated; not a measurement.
{"fragment": "CO", "formula": "CO", "covered_by": "Si*, 24 in the cell, or 15.2 a nm²", "face": "MnP-type RhSi(011)", "about": "Part of a network of reactions for the thermal atomic layer deposition of RhSi on itself. The slab was cut from the crystal at rev-vdW-DF2's lattice (a = 5.570, b = 3.107, c = 6.393 Å), and is 7.0 Å thick, with its lowest 50% of atoms held and Si outermost. In rev-vdW-DF2 it had the lowest surface energy of 38 endings of 9 low-index faces that aren't polar, each in its smallest cell, at chemical potentials midway between those of the film's equilibria with its two neighbouring solids. In rev-vdW-DF2's tests of this slab with Cl, CO and an adatom, a finer k-mesh than the energies' moved an energy of adsorption by up to 0.02 eV (1.2%), and more held layers by 0.05 eV (3.8%), where the percentages are of those energies' mean size. The film is taken to be this form of the crystal, though it may grow in another, or be amorphous.", "method": "Plane-wave PAW DFT in our DFT code. rev-vdW-DF2 made the structures and vibrations, from starts that learned potentials proposed, and r²SCAN+rVV10, optB88-vdW and RPBE are single points on those structures. optB88-vdW is close kin to rev-vdW-DF2, so their agreement shows little. RPBE has no dispersion, so it binds large fragments too weakly, to the slab and to each other. A star marks what is adsorbed. Energies are electronic, with no zero-point energy unless they say so. PET-MAD ran with D3 dispersion. The slab is Rh48Si48, with its lowest 48 atoms held, in a cell of 1.58 nm² by 25 Å, with a dipole correction. Its k-mesh is 2×2 shifted for structures and 2×2 shifted for energies, which are extrapolated from a Gaussian smearing of 0.2 eV. Each energy had a search for lower electronic states. rev-vdW-DF2's also tested for a magnet, and the other methods have spin only where it found one. In a bond or a structure the slab's atoms are marked (s) and the layer's (l), and z is from the slab's highest atom under the layer alone. Atoms count as bonded within 1.22 times the sum of their covalent radii plus 0.1 Å, and hollows of different stacking aren't told apart. Wavenumbers are with the slab held still, so by the reduced mass the stretch of a bond to one of its atoms is too low, by up to about half where that atom is much the lighter. The layer is held still too, so the stretch of a heavy atom's bond to one of its light atoms can be several times too low. The layer serves as the surface. Its atoms stay near their places in the lowest arrangement found in which all touch the slab, and none of the slab's moves by over about 1.8 Å. Each energy is taken against that layer alone. Whatever the equation names is added to the whole layer. Whether such a layer would form, or last at a process's temperature, isn't tested here.", "the_layer_alone_in_rev-vdW-DF2": {"copies_by_their_bonds": {"Si to 2 Rh and 1 Si": 8, "Si to 1 Si": 7, "Si to 1 Rh and 1 Si": 5, "Si to 1 Rh and 2 Si": 4}, "contacts_of_bonding_length_between_copies": {"Si–Si": 34}}, "known_errors": ["Against 9 binding energies of H, O and small molecules on Ru, Rh and Ir, derived from measurements, the mean absolute error was 0.33 eV (29% of the mean size) in rev-vdW-DF2, 0.49 (43%) in r²SCAN+rVV10, 0.33 (29%) in optB88-vdW and 0.29 (25%) in RPBE. In rev-vdW-DF2, all of them were too strong. RPBE's error is mostly that of NH₃ and two alkanes, which it binds too weakly or not at all. In rev-vdW-DF2, 7 differences between them of over 0.2 eV (0.61 on average) were 25% off, and 100% had the right sign. So rev-vdW-DF2 missed our pass mark (0.2 eV and 25%, with differences under 50% off and 85% right in sign). Trends between faces are barely tested. No measured case had a halogen, a precursor or a large ligand, or was on Mo or a compound.", "That check is of clean faces. Among spectators only two values were checked, water's binding among O on Ru and CO's barrier to burning among O on Rh (with 0.44 of a layer, against the measured 0.5), and the mean absolute error was 0.18 eV (20% of the mean size) in rev-vdW-DF2, 0.33 (37%) in r²SCAN+rVV10, 0.18 (21%) in optB88-vdW and 0.27 (30%) in RPBE. These are too few for a pass.", "A lower arrangement may exist. A fragment that is no step's reactant has seldom had such a start.", "Of 161 random states and tops on covered faces, a search twice as long from another seed found one lower by over 0.1 eV for 29 (18%), by 1.12 eV at most, and only a higher one for 25. It found one for 1 of the 2 that had none.", "In 14 random cases with no spin in the narrower cells, VASP's r²SCAN+rVV10 gave the saddles' heights over their two ends within 0.008 eV of this program's on average (1.0% of their mean size), and 0.04 eV at worst."], "search": "The learned potential PET-MAD relaxed 40 starts, and then 16 changes to the lowest. Another learned potential relaxed the lowest again, with more starts. DFT relaxed 3 of the proposed structures.", "reaction": "CO(g) → CO*", "its_energy_eV": {"covered": {"rev-vdW-DF2": -0.79, "r²SCAN+rVV10": -0.76, "optB88-vdW": -0.87, "RPBE": -0.01, "range": "0.86 eV, 142% of their mean size (0.11 eV without RPBE)", "signs": "too near zero to tell"}, "clean": {"rev-vdW-DF2": -1.28, "r²SCAN+rVV10": -1.32, "optB88-vdW": -1.23, "RPBE": -0.81}}, "rise_from_the_clean_face_eV": {"rev-vdW-DF2": 0.49, "r²SCAN+rVV10": 0.55, "optB88-vdW": 0.36, "RPBE": 0.8, "range": "0.44 eV, 80% of their mean size (0.19 eV without RPBE)", "signs": "agree"}, "in_rev-vdW-DF2": {"bonded": "C to 3 Si; O to 1 Si", "bonded_on_the_clean_face": "C to 2 Rh", "bonds_to_the_slab_Å": {"C1–Si(l)": [1.9, 1.93], "C1–Si(s)": [1.95], "O2–Si(l)": [1.71]}, "own_bonds_Å": {"C1–O2": 1.42}, "bader_charge_e": -2.67, "bader_charges_e": {"C1": -1.36, "O2": -1.3}, "work_function_eV": {"the_layer_alone": 4.76, "with_it": 4.93}, "structure_Å": "C1 0.00 0.00 1.62; O2 0.53 -0.44 2.86; Si(s) 0.78 -0.58 -0.07; Si(l) -1.77 -0.67 1.23; Si(l) 0.03 1.85 1.18; Si(l) 1.81 -1.55 3.05"}, "notes_on_the_results": {"doubts": ["CO* moves an atom of the slab or the layer by 1.11 Å, so it doesn't simply lie on the face as that was cut."]}, "run_times": ["a search for a fragment's layers with the learned potential PET-MAD (132 atoms): 6,828 s on 16 vCPUs (AMD EPYC).", "anneals by molecular dynamics, and relaxations with a learned potential, and not DFT (120 atoms): 67 s on one shared H100.", "relaxations with a learned potential, and not DFT, 2 runs (120 to 122 atoms): 1 to 5 s each on one shared H100.", "rev-vdW-DF2 relaxation of a slab in our DFT code, 8 runs (120 to 122 atoms): 104 to 295 s each on 16 vCPUs (AMD EPYC, Intel Xeon).", "rev-vdW-DF2 single point on a slab in our DFT code, with a search for lower electronic states, 5 runs (120 to 122 atoms): 62 to 417 s each on 16 vCPUs (AMD EPYC, Intel Xeon).", "a search for a fragment's poses with the learned potential PET-MAD (122 atoms): 258 s on 16 vCPUs (AMD EPYC).", "r²SCAN+rVV10 single point on a slab in our DFT code, with a search for lower electronic states, 2 runs (120 to 122 atoms): 136 to 164 s each on 16 vCPUs (AMD EPYC).", "optB88-vdW single point on a slab in our DFT code, with a search for lower electronic states, 2 runs (120 to 122 atoms): 39 to 73 s each on 16 vCPUs (AMD EPYC, Intel Xeon).", "RPBE single point on a slab in our DFT code, with a search for lower electronic states, 2 runs (120 to 122 atoms): 42 to 136 s each on 16 vCPUs (Intel Xeon).", "rev-vdW-DF2 force constants of an adsorbate by finite differences in our DFT code (122 atoms): 328 s on 16 vCPUs (AMD EPYC)."]}